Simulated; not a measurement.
{"formula": "SrCaAu", "space_group": "I4mm", "property": "relaxed structure and formation energy", "method": {"name": "r²SCAN", "program": "dft", "known_error": "On alloys and other crystals with few anions or none in our tests, it missed measured formation enthalpies by 0.05 eV per atom and volumes by 1.5% on average. Its competing phases and elements may have used any of our builds. Put on one zero, their energies agreed within 0.13 meV per atom in nine of ten, but about one magnetic run in fifty ended in another state."}, "notes": ["A learned potential took the relaxation's first steps, and DFT finished it. No distortion of lower symmetry was looked for, except any that an order of spins or orbitals brings, so the crystal may be unstable against one.", "The values with spin–orbit coupling rest on a further run, with no atom moved. All the others leave it out.", "The hull is built from a list of measured and predicted phases of these elements, in the same method. Most of those were relaxed by a learned potential and then loosely by DFT, which in a few left the potential's cell as it was.", "In our tests the cohesive energies of 22 transition metals missed by 0.4 eV per atom on average, and a compound carries its elements' errors in proportion.", "The states at the Fermi level are averaged over about 0.1 eV.", "The formation energy is relative to fcc Sr (ferromagnetic in r²SCAN, unlike the real metal; the moments lower that metal by about 8 meV per Sr atom), fcc Ca and fcc Au."], "structure": {"cell": {"a": 3.774, "c": 13.693}, "sites": [["Sr", "2a", 0, 0, 0], ["Ca", "2a", 0, 0, 0.258], ["Au", "2a", 0, 0, 0.64]], "relaxed_in": "r²SCAN", "before_relaxation": {"source": "a calculated one from the Alexandria database", "space_group": "I4mm", "cell": {"a": 3.808, "c": 13.573}, "sites": [["Sr", "2a", 0, 0, 0], ["Ca", "2a", 0, 0, 0.2609], ["Au", "2a", 0, 0, 0.6423]]}}, "values": {"formation_energy_eV_per_atom": -0.555, "energy_above_hull_meV_per_atom": 67, "cohesive_energy_eV_per_atom": 2.99, "band_gap_eV": 0.0, "states_at_fermi_level_per_eV_per_atom": 0.73, "unenhanced_sommerfeld_coefficient_mJ_per_K2_per_mol_of_atoms": 1.73, "density_g_per_cm3": 5.53, "volume_Å3_per_atom": 32.5, "magnetic_order": "none", "formation_energy_with_spin_orbit_eV_per_atom": -0.561, "band_gap_with_spin_orbit_eV": 0.0, "states_at_fermi_level_with_spin_orbit_per_eV_per_atom": 0.86, "dimensions_of_bonding": 3, "is_polar": true, "nearest_neighbours_Å": {"Ca–Au": 3.12, "Sr–Au": 3.29}, "neighbours": {"Sr": "4 Au at 3.29 Å, 5 Ca (1 at 3.53 and 4 at 4.25 Å) and 4 Sr at 3.77 Å", "Ca": "4 Au at 3.12 Å, 5 Sr (1 at 3.53 and 4 at 4.25 Å) and 4 Ca at 3.77 Å", "Au": "4 Ca at 3.12 Å and 4 Sr at 3.29 Å"}, "shortest_distances_of_other_pairs_Å": {"Au–Au": 3.77}, "lowest_mixture_of_other_formulas": [{"formula": "Sr7Au3", "space_group": "Pnma", "share_of_atoms": 0.403, "formation_energy_eV_per_atom": -0.539, "structure_is_by_analogy": true}, {"formula": "Ca7Au3", "space_group": "Pnma", "share_of_atoms": 0.366, "formation_energy_eV_per_atom": -0.596, "structure_is_by_analogy": true}, {"formula": "Sr2Ca3Au4", "space_group": "P2_1/c", "share_of_atoms": 0.231, "formation_energy_eV_per_atom": -0.801, "structure_is_from": "Alexandria"}], "energy_above_that_mixture_meV_per_atom": 65}, "notes_on_the_results": {"notes": ["The crystal lies 67 meV per atom above another structure of this formula, one from Alexandria in space group Pbca. That structure has a formation energy of −0.623 eV per atom and 33.8 Å³ per atom, and is listed with 24 atoms in its primitive cell. On its own mesh of k-points, that structure's gap is zero in r²SCAN.", "The Sr₇Au₃ in the mixture lies 2 meV per atom below a measured form, which is in space group P6_3mc (COD 1510514).", "The Ca₇Au₃ in the mixture lies 2 meV per atom below a measured form, which is in space group Pbca (COD 1510484).", "No lower state came from starting with parallel spins. The relaxation ended with a net 0.07 μB in its cell of 3 atoms, which counts as only a trace, so the final run had no spin."]}, "run_times": {"relaxation_and_ground_state": ["The learned potential PET-MAD, first guess at the structure, which DFT may not use (3 atoms): 13 s on 4 vCPUs (AMD EPYC).", "r²SCAN single point, 4 runs (3 atoms): from 7 s (400 k-points, light settings) to 31 s (400 k-points, spin-polarised, light settings) on 4 vCPUs (Intel Xeon), summing to 69 s.", "r²SCAN relaxation (3 atoms, 400 k-points, spin-polarised, 5 steps): 60 s on 4 vCPUs (Intel Xeon).", "r²SCAN relaxation (3 atoms, 2,352 k-points, 5 steps): 15 s on 16 vCPUs (Intel Xeon).", "r²SCAN single point with band energies (3 atoms, 512 k-points, bands at 210 k-points): 30 s on 4 vCPUs (Intel Xeon).", "r²SCAN single point with density of states (3 atoms, 1,728 k-points): 17 s on 4 vCPUs (Intel Xeon).", "r²SCAN+SOC single point with density of states (3 atoms, 1,728 k-points): 19 s on 16 vCPUs (Intel Xeon).", "Together these used 22 vCPU-minutes."]}}